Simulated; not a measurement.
{"formula": "InTaO4", "space_group": "P2/c", "property": "relaxed structure and ground state", "method": {"name": "LDA", "program": "dft", "in_general": "The crystal is relaxed with density functional theory in a plane-wave PAW code, using LDA, the local density approximation, with spin. DFT starts from a learned potential's guess (PET-MAD or PET-OMat) where that lies near the starting structure, and from the starting structure too where the guess goes far. A few collinear magnetic orders are tried wherever a moment survives, and the relaxation keeps the starting symmetry unless such an order lowers it. All this is at 0 K, for perfectly ordered crystals, without zero-point energy, spin–orbit coupling, a Hubbard U or long-range dispersion forces.", "caveats": ["Its PAW files were made for PBE, and in tests two programs' LDA formation energies typically differed by 0.01 eV per atom, and by 0.02 in oxides."]}, "values": {"volume_Å3_per_atom": 11.75, "density_g_per_cm3": 8.47, "formation_energy_eV_per_atom": -2.675, "band_gap_eV": 3.72, "least_direct_gap_eV": 3.91, "magnetic_order": "none"}, "structure": {"cell": {"a": 4.796, "b": 5.746, "c": 5.118, "beta": 91.14}, "sites": [["In", "2e", 0, 0.1769, 0.25], ["Ta", "2f", 0.5, 0.6731, 0.25], ["O", "4g", 0.2398, 0.1189, 0.5988], ["O", "4g", 0.2849, 0.398, 0.0646]], "relaxed_in": "LDA", "starting_structure": "a measured one from the Crystallography Open Database", "before_relaxation": {"space_group": "P2/c", "cell": {"a": 4.83, "b": 5.775, "c": 5.157, "beta": 91.43}, "sites": [["In", "2e", 0, 0.1784, 0.25], ["Ta", "2f", 0.5, 0.674, 0.25], ["O", "4g", 0.2398, 0.1191, 0.5986], ["O", "4g", 0.2848, 0.397, 0.0632]]}}, "measured": ["Measured at an unlisted temperature: a = 4.830 Å, b = 5.775 Å, c = 5.157 Å and β = 91.43° (Malingowski et al., Inorganic Chemistry, 2012; COD 4329321). The relaxed volume is 1.9% smaller. In the measured cell, the relaxed fractional coordinates put every atom within 0.01 Å of its measured place."], "notes_on_the_results": {"notes": ["Relaxed InTaO₄: space group P2/c, 12 atoms in the primitive cell, 11.75 Å³ per atom, 8.47 g/cm³", "Neighbours: In has 6 O (2 at 2.11, 2 at 2.13 and 2 at 2.20 Å) [InO₆ octahedron, angles 79 to 106°]. Ta has 6 O (2 at 1.88, 2 at 1.97 and 2 at 2.10 Å) [TaO₆ octahedron, uneven bonds, angles 75 to 101°]. O1 has 1 Ta at 1.88 Å and 2 In at 2.13 and 2.20 Å. O2 has 2 Ta at 1.97 and 2.10 Å and 1 In at 2.11 Å. The shortest Ta–Ta distance is 3.24 Å, In–In 3.27 Å and In–Ta 3.58 Å.", "Formation energy: −2.675 eV per atom, from tetragonal In (space group I4/mmm), bcc Ta (space group Im-3m) and O₂ molecules.", "Magnetism: no moments survive from a start with parallel spins.", "Band gap (LDA): 3.72 eV, indirect, from a point near k = (0.34, 0, −0.23) to a point near k = (0.16, 0, 0.47). The least direct gap is 3.91 eV, at a point near k = (0.09, 0, 0.41). Here k is in the reciprocal axes of the conventional cell."]}, "run_times": {"this_calculation": ["LDA single point, 2 runs (12 atoms): 6 s (72 k-points, spin-polarised) and 13 s (256 k-points) on 4 vCPUs.", "LDA relaxation (12 atoms, 72 k-points, 8 steps): 16 s on 4 vCPUs (AMD EPYC).", "LDA single point with band energies, 3 runs (12 atoms, 72 k-points): from 4 s (bands at 35 k-points) to 32 s (bands at 149 k-points) on 4 vCPUs, summing to 45 s.", "Together these used 5.3 vCPU-minutes."]}}